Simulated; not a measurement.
{"material": "HfMo₂ on 4H-SiC(0001)", "family": "contacts to silicon carbide", "design": {"semiconductor": "4H-SiC", "face": "(0001)", "contact": "HfMo2"}, "name": "HfMo₂ on 4H-SiC(0001)", "semiconductor": "4H-SiC", "semiconductor_face": "(0001)", "contact": "HfMo2", "contact_structure": "relaxed from COD 1522747", "contact_space_group": "Fd-3m", "spin": "none, so any magnetic order is left out", "terminating_element": null, "segregated_element": null, "method": "Periodic cells of alternating semiconductor and contact, each with two interfaces and its own orientation of the contact, which takes the strain. The learned potential PET-MAD chose each cell's endings and arrangement. Our DFT code then relaxed all but the semiconductor's middle in r²SCAN (PAW, 480 eV). A barrier joins r²SCAN's Fermi level to the bulk's HSE06 band edges through the electrostatic potential in that middle, with spin–orbit coupling in the valence edge. It is the named face's, and the interface energy is the mean of that face's and the opposite one's. The interface energy is against the bulk semiconductor and the strained contact, whose strain energy is the learned potential's, at the chemical potentials given, which are in the middle of any range that is left free, and against the pure element for any added atoms. That with no reservoir has each cell at the potentials that favour it least, of those that the two crystals allow. A relaxation has settled once its forces are under 0.12 eV/Å and the next step promises under 0.03 eV, or once they are under 0.35 eV/Å and two steps have gained under 0.03 eV.", "check_against_measurements": {"summary": "This method failed its comparison with measurements on such contacts. Against 8 published barriers of cleanly laid or reacted contacts on bare 6H-SiC, it was 0.39 eV off (root mean square), and 0.18 eV too high on average. Seven more, on oxygen-covered 3C-SiC, were 0.71 eV too low. Over all 15, the difference between two contacts was 0.51 eV off, which is worse than the 0.41 eV of predicting none, and had the right sign in only 12 of 23 pairs that differ by 0.2 eV or more. Most compounds, and interface energies, are unchecked. The calculated gaps are 0.11 to 0.14 eV under the measured ones in Hara's thesis (Kyoto University). So these values are this method's, and aren't known to be a real contact's.", "properties": {}}, "notes": ["with one cell, the barrier is that of the arrangement found, and another search could give a different one", "on this polar face the barrier is rough, as the potential's slope in the semiconductor's middle is followed in a straight line to the face", "every interface is clean and at 0 K; the search lets the outer 3 to 4 Å of each crystal mix, which for a reactive metal can take up most or all of the contact, as that may be only 11 Å thick", "the search is short and can miss the lowest arrangement, and the barriers have no image lowering or band bending", "the k-mesh is shifted to leave out the zone's centre, so states at a band's very edge aren't sampled; a negative barrier means that the Fermi level lies in the band, and its size is rough", "VASP supplied the band edges' small steps from the k-mesh to the true extrema, and the spin–orbit shift", "the search could add or remove outer atoms, so the element that meets the contact needn't be the one that usually ends this face"], "electron_barrier_eV": 0.99, "hole_barrier_eV": 2.15, "hse06_band_gap_eV": 3.14, "interface_energy_J_per_m2": 0.58, "interface_energy_with_no_reservoir_J_per_m2": 0.89, "values_are": "means over the cells", "cells_without_a_result": 0, "barrier_standard_error_eV": 0.27, "barrier_standard_error_is": "from the 0.27 eV by which such a contact's cells usually scatter", "chemical_potentials_against_the_elements_eV": {"Si": -0.36, "C": -0.36, "Hf": -0.25, "Mo": -0.13}, "cells": [{"contact_face": "(111)", "contact_strains_percent": [-0.2, -0.2], "area_angstrom2": 24.6, "formula": "C24Hf7Mo12Si26", "electron_barrier_eV": 0.99, "hole_barrier_eV": 2.15, "interface_energy_J_per_m2": 0.58, "rough_electron_barrier_at_the_opposite_face_eV": 1.6, "k_mesh": [6, 6, 1], "largest_force_eV_per_angstrom": 0.051, "relaxation_settled": true, "thickest_mixed_layer_angstrom": 0.0, "contact_atoms": 19, "contact_atoms_over_3.6_angstrom_from_the_semiconductors": 12, "structure_from_the_learned_potential": {"lattice_angstrom": [[0.0, 5.327, 0.0], [-4.614, -2.664, 0.0], [-0.009, -1.782, 35.205]], "species": ["Hf", "Mo", "Mo", "Mo", "Hf", "Si", "Si", "C", "C", "C", "Si", "Si", "Si", "C", "C", "C", "Si", "Si", "Si", "C", "C", "C", "Si", "Si", "Si", "C", "C", "C", "Si", "Si", "Si", "C", "C", "C", "Si", "Si", "Si", "C", "C", "C", "Si", "Si", "Si", "C", "C", "C", "Si", "Si", "Si", "C", "C", "C", "Si", "Si", "Si", "Hf", "Mo", "Hf", "Mo", "Mo", "Mo", "Hf", "Mo", "Hf", "Mo", "Mo", "Mo", "Hf", "Mo"], "cartesian_positions_angstrom": [[-3.068, 1.774, -13.416], [-0.775, 0.428, -11.744], [-0.776, 3.115, -11.741], [-3.061, -0.89, -11.742], [-3.077, 1.774, -10.207], [-4.617, -0.892, -9.725], [-1.54, -0.888, -9.72], [-3.076, 1.775, -7.892], [-4.615, -0.89, -7.848], [-1.538, 4.437, -7.848], [-3.077, 3.519, -7.244], [-4.586, 0.902, -7.245], [-1.567, 0.901, -7.244], [-1.538, 0.887, -5.351], [-3.076, -1.776, -5.351], [-4.613, 0.887, -5.352], [-4.614, -0.888, -4.724], [-1.538, 4.438, -4.724], [-3.076, 1.775, -4.724], [-4.614, -0.888, -2.836], [-1.538, 4.44, -2.836], [-3.076, 1.776, -2.836], [-3.076, 0.0, -2.205], [0.0, 0.0, -2.205], [-1.538, 2.664, -2.205], [-3.076, 0.0, -0.312], [0.0, 0.0, -0.312], [-1.538, 2.664, -0.312], [-4.614, -0.888, 0.312], [-1.538, 4.44, 0.312], [-3.076, 1.776, 0.312], [-4.614, -0.888, 2.199], [-1.538, 4.44, 2.199], [-3.076, 1.776, 2.199], [-1.538, 0.888, 2.83], [-3.076, -1.776, 2.83], [-4.614, 0.888, 2.83], [-1.535, 0.889, 4.731], [-3.076, -1.776, 4.731], [-4.614, 0.891, 4.731], [-4.612, -0.882, 5.347], [-1.542, 4.44, 5.346], [-3.072, 1.774, 5.347], [-1.545, 4.438, 7.247], [-4.611, -0.879, 7.247], [-3.069, 1.772, 7.247], [-4.613, 2.666, 7.832], [-1.537, 2.665, 7.871], [-3.075, 0.002, 7.893], [-0.001, 5.329, 9.707], [-1.54, 2.665, 9.783], [-3.077, 0.002, 9.827], [-0.039, 1.724, 10.394], [-1.473, 4.434, 10.396], [-3.105, 1.838, 10.396], [-3.074, 0.001, 12.338], [-1.535, 2.663, 12.354], [-4.611, 2.666, 13.036], [-2.295, 3.975, 14.726], [-0.014, 2.664, 14.727], [-2.292, 1.346, 14.727], [0.002, 5.325, 16.352], [-3.076, -0.005, 16.921], [-1.537, 2.66, 17.44], [-1.538, -0.008, 19.076], [-3.844, 1.323, 19.075], [-3.845, -1.338, 19.076], [-1.538, 2.658, 20.704], [-0.004, 5.318, 21.235]]}, "structure_relaxed_in_r2scan": {"lattice_angstrom": [[0.0, 5.327, 0.0], [-4.614, -2.664, 0.0], [-0.005, -1.781, 35.173]], "species": ["Hf", "Mo", "Mo", "Mo", "Hf", "Si", "Si", "C", "C", "C", "Si", "Si", "Si", "C", "C", "C", "Si", "Si", "Si", "C", "C", "C", "Si", "Si", "Si", "C", "C", "C", "Si", "Si", "Si", "C", "C", "C", "Si", "Si", "Si", "C", "C", "C", "Si", "Si", "Si", "C", "C", "C", "Si", "Si", "Si", "C", "C", "C", "Si", "Si", "Si", "Hf", "Mo", "Hf", "Mo", "Mo", "Mo", "Hf", "Mo", "Hf", "Mo", "Mo", "Mo", "Hf", "Mo"], "cartesian_positions_angstrom": [[-3.076, 1.776, -13.338], [-0.772, 0.434, -11.702], [-0.775, 3.112, -11.699], [-3.067, -0.886, -11.7], [-3.075, 1.776, -10.209], [-4.616, -0.892, -9.708], [-1.539, -0.889, -9.706], [-3.075, 1.776, -7.908], [-4.615, -0.889, -7.845], [-1.538, 4.439, -7.845], [-3.077, 3.522, -7.249], [-4.588, 0.902, -7.249], [-1.564, 0.902, -7.248], [-1.539, 0.887, -5.348], [-3.076, -1.778, -5.349], [-4.612, 0.888, -5.349], [-4.614, -0.888, -4.728], [-1.538, 4.438, -4.728], [-3.076, 1.776, -4.724], [-4.614, -0.888, -2.836], [-1.538, 4.44, -2.836], [-3.076, 1.776, -2.836], [-3.076, 0.0, -2.205], [0.0, 0.0, -2.205], [-1.538, 2.664, -2.205], [-3.076, 0.0, -0.312], [0.0, 0.0, -0.312], [-1.538, 2.664, -0.312], [-4.614, -0.888, 0.312], [-1.538, 4.44, 0.312], [-3.076, 1.776, 0.312], [-4.614, -0.888, 2.199], [-1.538, 4.44, 2.199], [-3.076, 1.776, 2.199], [-1.538, 0.888, 2.83], [-3.076, -1.776, 2.83], [-4.614, 0.888, 2.83], [-1.536, 0.886, 4.728], [-3.078, -1.779, 4.728], [-4.615, 0.889, 4.728], [-4.612, -0.884, 5.347], [-1.544, 4.438, 5.347], [-3.073, 1.77, 5.348], [-1.547, 4.437, 7.241], [-4.611, -0.88, 7.241], [-3.07, 1.768, 7.242], [-4.614, 2.663, 7.832], [-1.538, 2.663, 7.864], [-3.076, -0.001, 7.903], [0.0, 5.326, 9.689], [-1.538, 2.663, 9.767], [-3.076, -0.001, 9.828], [-0.043, 1.713, 10.408], [-1.463, 4.432, 10.409], [-3.107, 1.842, 10.407], [-3.077, 0.001, 12.343], [-1.54, 2.659, 12.351], [-4.617, 2.665, 13.115], [-2.304, 3.982, 14.747], [-0.018, 2.664, 14.746], [-2.3, 1.348, 14.747], [-0.002, 5.328, 16.365], [-3.077, 0.004, 16.94], [-1.54, 2.667, 17.463], [-1.543, -0.0, 19.105], [-3.847, 1.33, 19.104], [-3.847, -1.331, 19.109], [-1.542, 2.658, 20.761], [-0.007, 5.32, 21.293]]}}], "notes_on_the_results": {"notes": ["the search could add or remove atoms at the chemical potentials given, as if from a reservoir, and the interface energy includes what that gained; had the two crystals been their only source, with pure elements left over, the same cells would give 0.89 J/m², or less if those elements reacted in turn"]}, "run_times": ["structure search with the learned potential PET-MAD (69 atoms): 443 s on 16 vCPUs (AMD EPYC).", "r²SCAN relaxation in our DFT code (69 atoms): 90 s on 16 vCPUs (AMD EPYC).", "r²SCAN single point in our DFT code (69 atoms): 109 s on 16 vCPUs (AMD EPYC)."]}